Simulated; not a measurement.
{"formula": "Cs2Zr7CI18", "space_group": "R-3", "property": "effective masses", "method": {"name": "r²SCAN+rVV10 without spin–orbit coupling or phonons, as the bare bands' conductivity masses, averaged over each edge's carriers at 300 K", "program": "The DFT code and BoltzTraP2 26.3.1"}, "notes": ["A carrier's mass is the harmonic mean over directions.", "The distance to the next band is the least at one k-point, among the states within 0.1 eV of the edge.", "Coordinates of k are in the reciprocal axes of the conventional cell."], "caution": "Some of these results are doubtful; see the notes after them.", "values": {"electron_mass_mₑ": 4.1, "electron_masses_by_direction_mₑ": {"in the ab plane": 4.3, "along c": 3.7}, "electron_density_of_states_mass_mₑ": 4.9, "effective_density_of_conduction_states_at_300_K_per_cm3": 2.7e+20, "conduction_bottom_at": "zone-boundary point k = (0.5, 0, 0.5)", "distance_to_the_next_conduction_band_eV": 0.0, "hole_mass_mₑ": 4.4, "hole_masses_by_direction_mₑ": {"in the ab plane": 7.7, "along c": 2.4}, "hole_density_of_states_mass_mₑ": 4.3, "effective_density_of_valence_states_at_300_K_per_cm3": 2.2e+20, "valence_top_at": "zone-boundary point k = (0, 0, 1.5)", "distance_to_the_next_valence_band_eV": 1.11}, "structure": {"cell": {"a": 10.76, "c": 29.416}, "sites": [["Cs", "6c", 0, 0, 0.2766], ["Zr", "3a", 0, 0, 0], ["Zr", "18f", 0.0423, 0.1908, 0.5444], ["C", "3b", 0, 0, 0.5], ["I", "18f", 0.0373, 0.235, 0.9438], ["I", "18f", 0.045, 0.2431, 0.1671], ["I", "18f", 0.0522, 0.2374, 0.3882]], "relaxed_in": "r²SCAN+rVV10", "starting_structure": "a calculated one from the Materials Project"}, "ground_state": {"method": "r²SCAN+rVV10", "program": "dft", "energy_above_hull_meV_per_atom": 0, "magnetic_order": "none"}, "notes_on_the_results": {"notes": ["The gap of these bands, 0.10 eV, is well under HSE06's with spin–orbit coupling, 0.33, so their edges may be other states than the real ones, or have other shapes.", "The remaining notes are on the crystal's structure and ground state.", "The ground state's band edges weren't searched for again with spin–orbit coupling, so its gap with that may be too wide.", "In r²SCAN+rVV10, a gap as narrow as this crystal's is often half the real one, or less."], "on_the_method": {"known_error": "We have no test on bands as narrow as its electrons' and holes', whose masses depend strongly on the functional, and whose real carriers often hop as small polarons."}}, "run_times": {"this_property": ["r²SCAN+rVV10 single point with band energies, 5 runs (28 atoms, 3×3×3 k-mesh): from 15 s (bands at 14 k-points) to 2.7 min (bands at 320 k-points) on 16 vCPUs (AMD EPYC), summing to 6.6 min.", "BoltzTraP2, band interpolation and Boltzmann transport (28 atoms, 4 bands, 95 irreducible k-points): 3 s on 4 vCPUs (AMD EPYC).", "Together these used 1.8 vCPU-hours."]}}